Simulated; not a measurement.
{"formula": "Zr2AuZn6", "space_group": "P-3m1", "property": "Mössbauer parameters", "of": {"nucleus": "197Au"}, "method": {"name": "r²SCAN", "program": "dft", "known_error": "Those of linear gold(I) were 11 to 38% too small, and those of square-planar gold(III) up to 1.9 mm/s off, most of all where the measured one is near zero."}, "notes": ["Spin–orbit coupling is left out, which can move the gradients at and beside Au. In our tests it moved some heavy elements' by next to nothing, and Bi's in Bi₂Se₃ by over half.", "The line was fitted to shifts from −1.47 to +2.45 mm/s, so one outside that range may be further off."], "structure": {"cell": {"a": 5.49, "c": 5.625}, "sites": [["Zr", "2d", "1/3", "2/3", 0.1346], ["Au", "1a", 0, 0, 0], ["Zn", "6i", 0.1806, 0.8194, 0.6653]], "relaxed_in": "r²SCAN", "starting_structure": "a calculated one from the Alexandria database"}, "values": {"sites": {"Au": {"isomer_shift_mm_per_s": null, "quadrupole_splitting_mm_per_s": 0.84, "Vzz_1e21_V_per_m2": 7.9, "asymmetry": 0, "Vzz_axis": "along c"}}}, "ground_state": {"method": "r²SCAN", "program": "dft", "energy_above_hull_meV_per_atom": 60, "magnetic_order": "none"}, "notes_on_the_results": {"notes": ["The parameters are for atoms at rest. Velocities are for the γ ray of 77.3 keV. The splitting has the sign of eQVzz, for the ground level's tabulated quadrupole moment Q of +547 mb (Stone, IAEA, INDC(NDS)-0833, 2021).", "At Au the isomer shift comes out as +3.21 mm/s.", "By Löwdin's projections in the DFT code, Au's d orbitals hold 9.68 electrons, and dxy + dx²−y² − (dxz + dyz)/2 − dz² is −0.03, with z along the axis of Vzz. These counts move charge from anions to cations, so they compare only between sites with like neighbours, and to about 0.03 electron. A positive imbalance makes Vzz more positive, but uneven p orbitals, which aren't counted, often outweigh it.", "The isomer shift is against a source in Pt, from the density at the nucleus by a straight line that is fitted to the measured shifts of 12 sites. It misses those by nearly a fifth of their range, so the shift isn't given as a value."]}, "run_times": {"this_property": ["r²SCAN single point with electric field gradients (9 atoms, 15×15×15 k-mesh): 61 s on 4 vCPUs (Intel Xeon).", "r²SCAN single point with electric field gradients on a coarser k-mesh as a check (9 atoms, 1,440 k-points): 64 s on 4 vCPUs (Intel Xeon).", "r²SCAN single point (9 atoms, 9×9×9 k-mesh): 28 s on 4 vCPUs (AMD EPYC).", "Together these used 10 vCPU-minutes."]}}